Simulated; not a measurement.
{"series": "O K edges: perfect cells of amorphous In–Ga–Zn oxide (In:Ga:Zn = 4:1:1)", "what_changes": "the cell, or the atom", "about": "These values are gathered from the members' own records, and the series may have further members that aren't given here. A pair of members is compared in the methods that have both. The methods disagree on it if two put it in opposite orders, each by more than any stated margin, and it's otherwise too close to tell if one is within that margin. Signs are counted likewise. A percentage is null where the mean size is within the margin. Agreement between methods doesn't show that they're right.", "quantities": [{"quantity": "the edge of an O drawn at random, in eV", "methods_and_checks": ["Plane-wave PAW DFT in VASP 6.6.1, with the potentials In_d, Ga_d_GW, Zn, O and H, at 450 eV, in a periodic amorphous cell of about 72 metal atoms, made self-consistent at the one k-point (¼, ¼, ¼). Each run begins with a rough one in PBEsol, which in a charged cell gives a BRMIX warning, as it starts from neutral atoms. Every run is a single point at a structure that r²SCAN relaxed in our DFT code, in a cell that a learned potential had quenched. The O K edge is the absorption of X-rays by one O's 1s electron, in the dipole approximation, as the mean of three polarisations. The cell is made self-consistent, without spin, with a whole 1s electron or half of one taken from that O and from the cell, in the meta-GGA r²SCAN or LAK. With that density held, the empty levels are found at four special k-points. A line's energy is its level, plus the cost in total energy of the whole hole in the same functional, plus one constant for each method, which puts crystalline ZnO's highest peak at 537.6 eV, the median of seven published spectra, which span 1.1 eV. Lines are Gaussians, 1 eV wide at half height, and there are no vibrations or excitations of a second electron. Everything is for 528 to 548 eV. The edge is where the cross-section first reaches 0.25 Mb, the mean energy is weighted by it, and a peak is a maximum that stands out by 3% of the highest. An initial-state shift is the depth of r²SCAN's 1s level with no hole, less the mean in the perfect cell. The O were drawn at random. In, Ga and Zn count as bonded to O within 2.65, 2.35 and 2.5 Å, and to H within 2.45, 2.2 and 2.25, and H to O within 1.3. At three sites in r²SCAN with a whole hole, a 3×3×3 mesh in place of the four k-points changed the cross-section by 1% on average, and moved the edge and peaks by at most 0.1 eV, though a faint peak can come or go. No larger cell was tried, and no second code has repeated a spectrum. Six measured peaks of crystalline β-Ga₂O₃, In₂O₃ and Mg(OH)₂ were compared with our nearest ones. On the scale that we had fixed beforehand, from the highest peaks of ZnO and MgO, r²SCAN's with a whole hole were 1.0 eV off on average, or 30% of the peaks' spacing, which misses our bar of 15%. That matched different peaks of MgO, so after seeing the spectra we set the scale here on ZnO alone. On it the miss is 0.5 eV (15%) with a whole hole in either functional, which is no fresh test. Half a hole does as well on the oxides, but gives no separate first peak in the hydroxide. The heights weren't checked, and we found no measured spectrum of a film like these or of a defect."], "members": [{"member": "cell 1, O 106 (In3)", "r²SCAN, whole hole": 531.1, "r²SCAN, half a hole": 530.9, "LAK, whole hole": 531.0}, {"member": "cell 1, O 121 (InZn3)", "r²SCAN, whole hole": 531.68, "r²SCAN, half a hole": 531.6, "LAK, whole hole": 531.56}, {"member": "cell 1, O 125 (In2Zn2)", "r²SCAN, whole hole": 532.05, "r²SCAN, half a hole": 531.97, "LAK, whole hole": 531.98}, {"member": "cell 1, O 157 (In3Zn)", "r²SCAN, whole hole": 531.4, "r²SCAN, half a hole": 531.29, "LAK, whole hole": 531.36}, {"member": "cell 1, O 158 (InGaZn)", "r²SCAN, whole hole": 532.49, "r²SCAN, half a hole": 532.47, "LAK, whole hole": 532.46}, {"member": "cell 1, O 166 (In3)", "r²SCAN, whole hole": 531.05, "r²SCAN, half a hole": 530.89, "LAK, whole hole": 530.98}, {"member": "cell 1, O 94 (In3Zn)", "r²SCAN, whole hole": 531.9, "r²SCAN, half a hole": 531.78, "LAK, whole hole": 531.85}, {"member": "cell 1, O 96 (In3Ga)", "r²SCAN, whole hole": 531.78, "r²SCAN, half a hole": 531.6, "LAK, whole hole": 531.77}, {"member": "cell 2, O 111 (In4)", "r²SCAN, whole hole": 531.42, "r²SCAN, half a hole": 531.26, "LAK, whole hole": 531.34}, {"member": "cell 2, O 125 (In3)", "r²SCAN, whole hole": 531.55, "r²SCAN, half a hole": 531.4, "LAK, whole hole": 531.52}, {"member": "cell 2, O 131 (In2Ga)", "r²SCAN, whole hole": 531.87, "r²SCAN, half a hole": 531.87, "LAK, whole hole": 531.81}, {"member": "cell 2, O 138 (Ga2Zn)", "r²SCAN, whole hole": 532.75, "r²SCAN, half a hole": 533.05, "LAK, whole hole": 532.65}, {"member": "cell 2, O 145 (InGa2Zn)", "r²SCAN, whole hole": 532.45, "r²SCAN, half a hole": 532.46, "LAK, whole hole": 532.42}, {"member": "cell 2, O 87 (In2Ga)", "r²SCAN, whole hole": 532.35, "r²SCAN, half a hole": 532.32, "LAK, whole hole": 532.3}, {"member": "cell 2, O 88 (In2Ga)", "r²SCAN, whole hole": 532.0, "r²SCAN, half a hole": 531.88, "LAK, whole hole": 532.02}, {"member": "cell 2, O 95 (In4)", "r²SCAN, whole hole": 531.29, "r²SCAN, half a hole": 531.18, "LAK, whole hole": 531.22}, {"member": "cell 3, O 105 (In2Ga)", "r²SCAN, whole hole": 531.44, "r²SCAN, half a hole": 531.31, "LAK, whole hole": 531.36}, {"member": "cell 3, O 118 (In2Ga)", "r²SCAN, whole hole": 531.76, "r²SCAN, half a hole": 531.76, "LAK, whole hole": 531.69}, {"member": "cell 3, O 147 (In2Ga)", "r²SCAN, whole hole": 531.97, "r²SCAN, half a hole": 531.95, "LAK, whole hole": 531.96}, {"member": "cell 3, O 152 (In3Zn)", "r²SCAN, whole hole": 531.94, "r²SCAN, half a hole": 531.88, "LAK, whole hole": 531.89}, {"member": "cell 3, O 158 (In4)", "r²SCAN, whole hole": 531.28, "r²SCAN, half a hole": 531.06, "LAK, whole hole": 531.23}, {"member": "cell 3, O 169 (In3Zn)", "r²SCAN, whole hole": 531.62, "r²SCAN, half a hole": 531.53, "LAK, whole hole": 531.54}, {"member": "cell 3, O 173 (In2GaZn)", "r²SCAN, whole hole": 532.38, "r²SCAN, half a hole": 532.3, "LAK, whole hole": 532.37}, {"member": "cell 3, O 95 (In2GaZn)", "r²SCAN, whole hole": 531.77, "r²SCAN, half a hole": 531.69, "LAK, whole hole": 531.73}, {"member": "cell 4, O 110 (In3Zn)", "r²SCAN, whole hole": 531.37, "r²SCAN, half a hole": 531.2, "LAK, whole hole": 531.35}, {"member": "cell 4, O 116 (In2Zn2)", "r²SCAN, whole hole": 531.93, "r²SCAN, half a hole": 531.84, "LAK, whole hole": 531.91}, {"member": "cell 4, O 119 (In3Zn)", "r²SCAN, whole hole": 531.95, "r²SCAN, half a hole": 531.79, "LAK, whole hole": 531.97}, {"member": "cell 4, O 149 (In3Zn)", "r²SCAN, whole hole": 532.15, "r²SCAN, half a hole": 532.01, "LAK, whole hole": 532.13}, {"member": "cell 4, O 162 (In2GaZn)", "r²SCAN, whole hole": 531.61, "r²SCAN, half a hole": 531.43, "LAK, whole hole": 531.54}, {"member": "cell 4, O 165 (InGa2Zn)", "r²SCAN, whole hole": 532.74, "r²SCAN, half a hole": 532.81, "LAK, whole hole": 532.73}, {"member": "cell 4, O 172 (In3Zn)", "r²SCAN, whole hole": 531.66, "r²SCAN, half a hole": 531.49, "LAK, whole hole": 531.65}, {"member": "cell 4, O 90 (In2Ga)", "r²SCAN, whole hole": 532.07, "r²SCAN, half a hole": 532.11, "LAK, whole hole": 532.03}, {"member": "cell 5, O 102 (In4)", "r²SCAN, whole hole": 531.79, "r²SCAN, half a hole": 531.74, "LAK, whole hole": 531.85}, {"member": "cell 5, O 123 (In3Zn)", "r²SCAN, whole hole": 531.72, "r²SCAN, half a hole": 531.57, "LAK, whole hole": 531.71}, {"member": "cell 5, O 124 (In4)", "r²SCAN, whole hole": 531.31, "r²SCAN, half a hole": 531.16, "LAK, whole hole": 531.21}, {"member": "cell 5, O 140 (In4)", "r²SCAN, whole hole": 531.71, "r²SCAN, half a hole": 531.53, "LAK, whole hole": 531.68}, {"member": "cell 5, O 143 (In3Ga)", "r²SCAN, whole hole": 531.72, "r²SCAN, half a hole": 531.68, "LAK, whole hole": 531.7}, {"member": "cell 5, O 149 (In3Ga)", "r²SCAN, whole hole": 532.19, "r²SCAN, half a hole": 532.09, "LAK, whole hole": 532.22}, {"member": "cell 5, O 171 (In3)", "r²SCAN, whole hole": 531.39, "r²SCAN, half a hole": 531.24, "LAK, whole hole": 531.35}, {"member": "cell 5, O 91 (In2Ga)", "r²SCAN, whole hole": 532.13, "r²SCAN, half a hole": 532.14, "LAK, whole hole": 532.08}, {"member": "cell 6, O 109 (In3)", "r²SCAN, whole hole": 531.27, "r²SCAN, half a hole": 531.19, "LAK, whole hole": 531.23}, {"member": "cell 6, O 110 (In3Zn)", "r²SCAN, whole hole": 531.47, "r²SCAN, half a hole": 531.27, "LAK, whole hole": 531.42}, {"member": "cell 6, O 117 (In2Zn2)", "r²SCAN, whole hole": 532.21, "r²SCAN, half a hole": 532.08, "LAK, whole hole": 532.16}, {"member": "cell 6, O 132 (In5)", "r²SCAN, whole hole": 531.99, "r²SCAN, half a hole": 531.8, "LAK, whole hole": 532.02}, {"member": "cell 6, O 153 (InGa2)", "r²SCAN, whole hole": 532.33, "r²SCAN, half a hole": 532.34, "LAK, whole hole": 532.29}, {"member": "cell 6, O 163 (InGaZn2)", "r²SCAN, whole hole": 532.06, "r²SCAN, half a hole": 532.06, "LAK, whole hole": 532.01}, {"member": "cell 6, O 76 (InGaZn)", "r²SCAN, whole hole": 532.3, "r²SCAN, half a hole": 532.23, "LAK, whole hole": 532.21}, {"member": "cell 6, O 86 (In3Zn)", "r²SCAN, whole hole": 531.59, "r²SCAN, half a hole": 531.43, "LAK, whole hole": 531.56}, {"member": "cell 7, O 119 (In3)", "r²SCAN, whole hole": 530.9, "r²SCAN, half a hole": 530.66, "LAK, whole hole": 530.85}, {"member": "cell 7, O 124 (In3Zn)", "r²SCAN, whole hole": 531.45, "r²SCAN, half a hole": 531.39, "LAK, whole hole": 531.35}, {"member": "cell 7, O 133 (In2Ga)", "r²SCAN, whole hole": 531.52, "r²SCAN, half a hole": 531.46, "LAK, whole hole": 531.47}, {"member": "cell 7, O 137 (In4)", "r²SCAN, whole hole": 531.39, "r²SCAN, half a hole": 531.17, "LAK, whole hole": 531.34}, {"member": "cell 7, O 147 (InGaZn2)", "r²SCAN, whole hole": 532.46, "r²SCAN, half a hole": 532.43, "LAK, whole hole": 532.37}, {"member": "cell 7, O 153 (InGaZn)", "r²SCAN, whole hole": 531.97, "r²SCAN, half a hole": 531.81, "LAK, whole hole": 531.9}, {"member": "cell 7, O 168 (In3Ga)", "r²SCAN, whole hole": 532.41, "r²SCAN, half a hole": 532.42, "LAK, whole hole": 532.39}, {"member": "cell 7, O 170 (In4)", "r²SCAN, whole hole": 531.73, "r²SCAN, half a hole": 531.5, "LAK, whole hole": 531.68}], "agreement": {"margin": 0.1, "all methods": {"on_each_member's_sign": {"agree": 56, "disagree": 0}, "on_each_pair's_order": {"agree": 1280, "disagree": 0, "too_close_to_tell": 260}}, "r²SCAN, half a hole against r²SCAN, whole hole": {"on_each_member's_sign": {"agree": 56, "disagree": 0}, "on_each_pair's_order": {"agree": 1298, "disagree": 0, "too_close_to_tell": 242}, "mean_difference": -0.0948, "mean_absolute_difference_as_percent_of_the_mean_size": 0.0, "mean_absolute_difference_in_changes_between_members_as_percent_of_their_mean_size": 20.3}, "LAK, whole hole against r²SCAN, whole hole": {"on_each_member's_sign": {"agree": 56, "disagree": 0}, "on_each_pair's_order": {"agree": 1321, "disagree": 0, "too_close_to_tell": 219}, "mean_difference": -0.043, "mean_absolute_difference_as_percent_of_the_mean_size": 0.0, "mean_absolute_difference_in_changes_between_members_as_percent_of_their_mean_size": 8.2}}}, {"quantity": "the mean energy of an O drawn at random, in eV", "methods_and_checks": ["Plane-wave PAW DFT in VASP 6.6.1, with the potentials In_d, Ga_d_GW, Zn, O and H, at 450 eV, in a periodic amorphous cell of about 72 metal atoms, made self-consistent at the one k-point (¼, ¼, ¼). Each run begins with a rough one in PBEsol, which in a charged cell gives a BRMIX warning, as it starts from neutral atoms. Every run is a single point at a structure that r²SCAN relaxed in our DFT code, in a cell that a learned potential had quenched. The O K edge is the absorption of X-rays by one O's 1s electron, in the dipole approximation, as the mean of three polarisations. The cell is made self-consistent, without spin, with a whole 1s electron or half of one taken from that O and from the cell, in the meta-GGA r²SCAN or LAK. With that density held, the empty levels are found at four special k-points. A line's energy is its level, plus the cost in total energy of the whole hole in the same functional, plus one constant for each method, which puts crystalline ZnO's highest peak at 537.6 eV, the median of seven published spectra, which span 1.1 eV. Lines are Gaussians, 1 eV wide at half height, and there are no vibrations or excitations of a second electron. Everything is for 528 to 548 eV. The edge is where the cross-section first reaches 0.25 Mb, the mean energy is weighted by it, and a peak is a maximum that stands out by 3% of the highest. An initial-state shift is the depth of r²SCAN's 1s level with no hole, less the mean in the perfect cell. The O were drawn at random. In, Ga and Zn count as bonded to O within 2.65, 2.35 and 2.5 Å, and to H within 2.45, 2.2 and 2.25, and H to O within 1.3. At three sites in r²SCAN with a whole hole, a 3×3×3 mesh in place of the four k-points changed the cross-section by 1% on average, and moved the edge and peaks by at most 0.1 eV, though a faint peak can come or go. No larger cell was tried, and no second code has repeated a spectrum. Six measured peaks of crystalline β-Ga₂O₃, In₂O₃ and Mg(OH)₂ were compared with our nearest ones. On the scale that we had fixed beforehand, from the highest peaks of ZnO and MgO, r²SCAN's with a whole hole were 1.0 eV off on average, or 30% of the peaks' spacing, which misses our bar of 15%. That matched different peaks of MgO, so after seeing the spectra we set the scale here on ZnO alone. On it the miss is 0.5 eV (15%) with a whole hole in either functional, which is no fresh test. Half a hole does as well on the oxides, but gives no separate first peak in the hydroxide. The heights weren't checked, and we found no measured spectrum of a film like these or of a defect."], "members": [{"member": "cell 1, O 106 (In3)", "r²SCAN, whole hole": 538.28, "r²SCAN, half a hole": 538.42, "LAK, whole hole": 538.22}, {"member": "cell 1, O 121 (InZn3)", "r²SCAN, whole hole": 539.0, "r²SCAN, half a hole": 539.2, "LAK, whole hole": 538.92}, {"member": "cell 1, O 125 (In2Zn2)", "r²SCAN, whole hole": 538.45, "r²SCAN, half a hole": 538.69, "LAK, whole hole": 538.4}, {"member": "cell 1, O 157 (In3Zn)", "r²SCAN, whole hole": 538.03, "r²SCAN, half a hole": 538.17, "LAK, whole hole": 538.01}, {"member": "cell 1, O 158 (InGaZn)", "r²SCAN, whole hole": 538.79, "r²SCAN, half a hole": 539.11, "LAK, whole hole": 538.77}, {"member": "cell 1, O 166 (In3)", "r²SCAN, whole hole": 538.29, "r²SCAN, half a hole": 538.3, "LAK, whole hole": 538.26}, {"member": "cell 1, O 94 (In3Zn)", "r²SCAN, whole hole": 538.36, "r²SCAN, half a hole": 538.57, "LAK, whole hole": 538.34}, {"member": "cell 1, O 96 (In3Ga)", "r²SCAN, whole hole": 538.26, "r²SCAN, half a hole": 538.42, "LAK, whole hole": 538.27}, {"member": "cell 2, O 111 (In4)", "r²SCAN, whole hole": 538.15, "r²SCAN, half a hole": 538.24, "LAK, whole hole": 538.14}, {"member": "cell 2, O 125 (In3)", "r²SCAN, whole hole": 538.42, "r²SCAN, half a hole": 538.55, "LAK, whole hole": 538.4}, {"member": "cell 2, O 131 (In2Ga)", "r²SCAN, whole hole": 538.45, "r²SCAN, half a hole": 538.7, "LAK, whole hole": 538.42}, {"member": "cell 2, O 138 (Ga2Zn)", "r²SCAN, whole hole": 538.71, "r²SCAN, half a hole": 539.19, "LAK, whole hole": 538.65}, {"member": "cell 2, O 145 (InGa2Zn)", "r²SCAN, whole hole": 538.61, "r²SCAN, half a hole": 538.92, "LAK, whole hole": 538.58}, {"member": "cell 2, O 87 (In2Ga)", "r²SCAN, whole hole": 538.42, "r²SCAN, half a hole": 538.72, "LAK, whole hole": 538.36}, {"member": "cell 2, O 88 (In2Ga)", "r²SCAN, whole hole": 538.47, "r²SCAN, half a hole": 538.76, "LAK, whole hole": 538.47}, {"member": "cell 2, O 95 (In4)", "r²SCAN, whole hole": 538.21, "r²SCAN, half a hole": 538.33, "LAK, whole hole": 538.24}, {"member": "cell 3, O 105 (In2Ga)", "r²SCAN, whole hole": 538.29, "r²SCAN, half a hole": 538.52, "LAK, whole hole": 538.27}, {"member": "cell 3, O 118 (In2Ga)", "r²SCAN, whole hole": 538.52, "r²SCAN, half a hole": 538.66, "LAK, whole hole": 538.48}, {"member": "cell 3, O 147 (In2Ga)", "r²SCAN, whole hole": 538.47, "r²SCAN, half a hole": 538.81, "LAK, whole hole": 538.46}, {"member": "cell 3, O 152 (In3Zn)", "r²SCAN, whole hole": 538.43, "r²SCAN, half a hole": 538.63, "LAK, whole hole": 538.4}, {"member": "cell 3, O 158 (In4)", "r²SCAN, whole hole": 538.02, "r²SCAN, half a hole": 538.06, "LAK, whole hole": 537.99}, {"member": "cell 3, O 169 (In3Zn)", "r²SCAN, whole hole": 538.6, "r²SCAN, half a hole": 538.76, "LAK, whole hole": 538.57}, {"member": "cell 3, O 173 (In2GaZn)", "r²SCAN, whole hole": 538.14, "r²SCAN, half a hole": 538.37, "LAK, whole hole": 538.11}, {"member": "cell 3, O 95 (In2GaZn)", "r²SCAN, whole hole": 537.84, "r²SCAN, half a hole": 538.09, "LAK, whole hole": 537.79}, {"member": "cell 4, O 110 (In3Zn)", "r²SCAN, whole hole": 538.44, "r²SCAN, half a hole": 538.54, "LAK, whole hole": 538.43}, {"member": "cell 4, O 116 (In2Zn2)", "r²SCAN, whole hole": 538.16, "r²SCAN, half a hole": 538.44, "LAK, whole hole": 538.13}, {"member": "cell 4, O 119 (In3Zn)", "r²SCAN, whole hole": 538.42, "r²SCAN, half a hole": 538.67, "LAK, whole hole": 538.43}, {"member": "cell 4, O 149 (In3Zn)", "r²SCAN, whole hole": 538.14, "r²SCAN, half a hole": 538.4, "LAK, whole hole": 538.13}, {"member": "cell 4, O 162 (In2GaZn)", "r²SCAN, whole hole": 538.43, "r²SCAN, half a hole": 538.68, "LAK, whole hole": 538.4}, {"member": "cell 4, O 165 (InGa2Zn)", "r²SCAN, whole hole": 538.6, "r²SCAN, half a hole": 539.0, "LAK, whole hole": 538.59}, {"member": "cell 4, O 172 (In3Zn)", "r²SCAN, whole hole": 537.75, "r²SCAN, half a hole": 537.87, "LAK, whole hole": 537.72}, {"member": "cell 4, O 90 (In2Ga)", "r²SCAN, whole hole": 538.22, "r²SCAN, half a hole": 538.56, "LAK, whole hole": 538.19}, {"member": "cell 5, O 102 (In4)", "r²SCAN, whole hole": 538.24, "r²SCAN, half a hole": 538.43, "LAK, whole hole": 538.23}, {"member": "cell 5, O 123 (In3Zn)", "r²SCAN, whole hole": 538.24, "r²SCAN, half a hole": 538.38, "LAK, whole hole": 538.23}, {"member": "cell 5, O 124 (In4)", "r²SCAN, whole hole": 537.86, "r²SCAN, half a hole": 537.91, "LAK, whole hole": 537.84}, {"member": "cell 5, O 140 (In4)", "r²SCAN, whole hole": 538.08, "r²SCAN, half a hole": 538.34, "LAK, whole hole": 538.1}, {"member": "cell 5, O 143 (In3Ga)", "r²SCAN, whole hole": 538.86, "r²SCAN, half a hole": 539.05, "LAK, whole hole": 538.87}, {"member": "cell 5, O 149 (In3Ga)", "r²SCAN, whole hole": 538.64, "r²SCAN, half a hole": 538.91, "LAK, whole hole": 538.67}, {"member": "cell 5, O 171 (In3)", "r²SCAN, whole hole": 538.07, "r²SCAN, half a hole": 538.21, "LAK, whole hole": 538.07}, {"member": "cell 5, O 91 (In2Ga)", "r²SCAN, whole hole": 538.4, "r²SCAN, half a hole": 538.71, "LAK, whole hole": 538.36}, {"member": "cell 6, O 109 (In3)", "r²SCAN, whole hole": 537.82, "r²SCAN, half a hole": 537.96, "LAK, whole hole": 537.77}, {"member": "cell 6, O 110 (In3Zn)", "r²SCAN, whole hole": 538.07, "r²SCAN, half a hole": 538.19, "LAK, whole hole": 538.02}, {"member": "cell 6, O 117 (In2Zn2)", "r²SCAN, whole hole": 538.46, "r²SCAN, half a hole": 538.74, "LAK, whole hole": 538.42}, {"member": "cell 6, O 132 (In5)", "r²SCAN, whole hole": 537.86, "r²SCAN, half a hole": 538.07, "LAK, whole hole": 537.89}, {"member": "cell 6, O 153 (InGa2)", "r²SCAN, whole hole": 538.97, "r²SCAN, half a hole": 539.32, "LAK, whole hole": 538.94}, {"member": "cell 6, O 163 (InGaZn2)", "r²SCAN, whole hole": 538.67, "r²SCAN, half a hole": 538.94, "LAK, whole hole": 538.63}, {"member": "cell 6, O 76 (InGaZn)", "r²SCAN, whole hole": 538.51, "r²SCAN, half a hole": 538.79, "LAK, whole hole": 538.47}, {"member": "cell 6, O 86 (In3Zn)", "r²SCAN, whole hole": 538.02, "r²SCAN, half a hole": 538.2, "LAK, whole hole": 537.99}, {"member": "cell 7, O 119 (In3)", "r²SCAN, whole hole": 537.66, "r²SCAN, half a hole": 537.66, "LAK, whole hole": 537.65}, {"member": "cell 7, O 124 (In3Zn)", "r²SCAN, whole hole": 538.53, "r²SCAN, half a hole": 538.66, "LAK, whole hole": 538.51}, {"member": "cell 7, O 133 (In2Ga)", "r²SCAN, whole hole": 538.13, "r²SCAN, half a hole": 538.26, "LAK, whole hole": 538.1}, {"member": "cell 7, O 137 (In4)", "r²SCAN, whole hole": 538.34, "r²SCAN, half a hole": 538.5, "LAK, whole hole": 538.35}, {"member": "cell 7, O 147 (InGaZn2)", "r²SCAN, whole hole": 538.56, "r²SCAN, half a hole": 538.92, "LAK, whole hole": 538.51}, {"member": "cell 7, O 153 (InGaZn)", "r²SCAN, whole hole": 538.68, "r²SCAN, half a hole": 538.96, "LAK, whole hole": 538.65}, {"member": "cell 7, O 168 (In3Ga)", "r²SCAN, whole hole": 538.21, "r²SCAN, half a hole": 538.51, "LAK, whole hole": 538.21}, {"member": "cell 7, O 170 (In4)", "r²SCAN, whole hole": 538.09, "r²SCAN, half a hole": 538.28, "LAK, whole hole": 538.07}], "agreement": {"margin": 0.1, "all methods": {"on_each_member's_sign": {"agree": 56, "disagree": 0}, "on_each_pair's_order": {"agree": 1157, "disagree": 3, "too_close_to_tell": 380}}, "r²SCAN, half a hole against r²SCAN, whole hole": {"on_each_member's_sign": {"agree": 56, "disagree": 0}, "on_each_pair's_order": {"agree": 1179, "disagree": 2, "too_close_to_tell": 359}, "mean_difference": 0.213, "mean_absolute_difference_as_percent_of_the_mean_size": 0.0, "mean_absolute_difference_in_changes_between_members_as_percent_of_their_mean_size": 32.8}, "LAK, whole hole against r²SCAN, whole hole": {"on_each_member's_sign": {"agree": 56, "disagree": 0}, "on_each_pair's_order": {"agree": 1224, "disagree": 0, "too_close_to_tell": 316}, "mean_difference": -0.0223, "mean_absolute_difference_as_percent_of_the_mean_size": 0.0, "mean_absolute_difference_in_changes_between_members_as_percent_of_their_mean_size": 7.8}}}]}